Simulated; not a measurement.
{"property": "binding energies and charge levels of a defect pair", "host": "monoclinic ZrO₂", "formula": "ZrO2", "space_group": "P2_1/c", "defect": "Si on a site of Zr next to an interstitial O", "symbol": "Si_Zr–O_i", "method": "The defects' values and the gaps are calculated by DFT, and not measured. The main ones are the hybrid HSE06's, with PBE0's and r²SCAN's beside them where those were obtained. The program is the DFT code, a plane-wave PAW code, at 420 eV, with one mean-value k-point in each supercell. In every functional the cell is held at r²SCAN's lattice, and the host's sites and the distances between them are r²SCAN's. At each charge r²SCAN relaxed many starts in the small cell (sites, bonds made or broken, spins and random moves), and the best of those in the main cell. HSE06 then relaxed the best few at the charges that might be stable, with further starts where a carrier might settle on one atom. PBE0, whose gap is wider, relaxed HSE06's lowest states again. Charged cells have Kumagai and Oba's correction (Phys. Rev. B 89, 195205), by our own code, with the static permittivity. Band edges are the perfect crystal's in the same functional, a hybrid's from a coarse mesh plus r²SCAN's change to a fine one, and they aren't shifted to the measured gap. A hybrid's band edges have the atoms where its own relaxed perfect supercell has them. As a check of the size, r²SCAN's lowest structures were relaxed again in the large cell. There is no spin–orbit coupling, dispersion term or vibrational energy. Each run's spin is collinear and fixed. Open shells with no net spin were tried only on dangling bonds in a covalent crystal, or where some moments had turned over by themselves. Holes on separate anions were mostly tried only with parallel spins, so their net spin is undecided.", "known_error": "Against 60 measured levels of pairs, most of them in Si and none a deep one in an oxide, this method's HSE06 missed by 0.09 eV on average and by at most 0.42, so close levels or spins may be in the wrong order, and 14 of the 60 came out metastable or at or beyond a band's edge. Against 18 measured binding energies HSE06 missed by 0.21 eV on average and by at most 0.74, nearly always binding too strongly. Other functionals' values weren't checked against measurements. Levels in wide-gap oxides and nitrides are probably less sure, since they move with the share of exact exchange. The large cell moved about 95% of r²SCAN's levels and bindings by 0.09 eV or less, though it tends to move a layered host's further. Searching 61 defects again, with three times the random moves, found a lower state in HSE06 for 5 of them, by 0.2 to 0.5 eV, and at 7 of 183 stable charges.", "definitions": "The two parts are nearest neighbours of their kinds of site, and an interstitial lies beside its partner or on an atom beside it. A binding energy is the separate parts' energy less the pair's, so it's positive where they attract. At a fixed charge the parts share it in the cheapest way that their counted states allow, which may leave a hole (h⁺) or an electron (e⁻) to the crystal. At a given Fermi level each has its own stable charge, and electrons come and go at that level. A neutral defect is the lowest of its neutral state and its charged ones with their carriers given to the crystal, at the band's edge or self-trapped. Each charge has the lowest sites, shape and spin that were found for it, so a level may join states on unlike sites. Levels are thermodynamic. Stable charges, structures and unlabelled values are HSE06's. A level at or just beyond an edge is of a localised state, and may lie inside the real gap, above all where HSE06's is too narrow. Another functional's values are for the same charges, from its own valence band, and may lie outside its own gap. They're left out where no such state was obtained in it, or its lowest isn't counted. A state isn't counted if a carrier has over 30% of its weight spread on the far half of the atoms, so shallow, hydrogen-like levels are missing, and such a donor or acceptor shows as charged across the gap. Nor is one in which the host breaks down at an extreme charge, by joining its anions with more holes than the parts bring or by further atoms leaving their sites, though most that have a milder charge's shape do count, as do most pairs with v_O at +2. Such states weren't searched in full. A state's energy is its cell's less the perfect cell's, with its electrons exchanged at the valence band's top and no reservoir for its atoms. Its nearest atoms are in Å from its middle. An atom's moment is the spin in its share of the cell, which can be a neighbour's dangling bond's. A small v is a vacancy.", "notes_with_values_in_HSE06_unless_they_name_another_method": ["Some of these results are doubtful; see the notes after them."], "band_gap_eV": {"HSE06": 5.29, "PBE0": 6.04, "r2SCAN": 4.16}, "binding_energies": {"at_fixed_charge": [{"reaction": "Si_Zr(0) + O_i(+2) → Si_Zr–O_i(+2)", "binding_eV": {"HSE06": 1.02, "PBE0": 1.01, "r2SCAN": 0.8, "r2SCAN_in_the_large_cell": 0.77}}, {"reaction": "Si_Zr(0) + O_i(+1) → Si_Zr–O_i(+1)", "binding_eV": {"HSE06": 0.99, "PBE0": 1.0, "r2SCAN": 0.96, "r2SCAN_in_the_large_cell": 0.92}}, {"reaction": "Si_Zr(0) + O_i(0) → Si_Zr–O_i(0)", "binding_eV": {"HSE06": 0.63, "PBE0": 0.64, "r2SCAN": 0.66, "r2SCAN_in_the_large_cell": 0.63}}, {"reaction": "Si_Zr(0) + O_i(-2) → Si_Zr–O_i(-2)", "binding_eV": {"HSE06": 0.8, "PBE0": 0.82, "r2SCAN": 0.93, "r2SCAN_in_the_large_cell": 0.91}}], "by_fermi_level_in_HSE06": [{"fermi_level": "the host's own trapped hole's", "reaction": "Si_Zr(+1) + O_i(+2) + e⁻ → Si_Zr–O_i(+2)", "doubt": "Undecided, since in HSE06 it would move by +1.2 eV with the rearranged states that aren't counted.", "binding_eV": {"HSE06": 0.44}}, {"fermi_level": "mid-gap", "reaction": "Si_Zr(0) + O_i(-2) → Si_Zr–O_i(-2)", "binding_eV": {"HSE06": 0.8}}, {"fermi_level": "the conduction band's bottom", "reaction": "Si_Zr(-2) + O_i(-2) → Si_Zr–O_i(-2) + 2 e⁻", "binding_eV": {"HSE06": -0.14}}], "between_neutral_defects_in_HSE06": {"binding_eV": {"HSE06": 0.63}, "with_their_carriers_in_the_crystal": []}}, "stable_charges_in_HSE06": [2, 1, 0, -2], "charge_transition_levels": [{"transition": "(+2/+1)", "above_valence_band_eV": {"HSE06": 1.06, "PBE0": 1.43, "r2SCAN": -0.01, "r2SCAN_in_the_large_cell": -0.01}, "below_conduction_band_in_HSE06_eV": 4.23}, {"transition": "(+1/0)", "above_valence_band_eV": {"HSE06": 1.34, "PBE0": 1.71, "r2SCAN": 0.63, "r2SCAN_in_the_large_cell": 0.62}, "below_conduction_band_in_HSE06_eV": 3.95}, {"transition": "(0/-2)", "above_valence_band_eV": {"HSE06": 2.43, "PBE0": 2.81, "r2SCAN": 1.53, "r2SCAN_in_the_large_cell": 1.52}, "below_conduction_band_in_HSE06_eV": 2.86}], "levels_of_metastable_charges_between": [{"transition": "(0/-1)", "above_valence_band_eV": {"HSE06": 2.83, "r2SCAN": 1.99}, "below_conduction_band_in_HSE06_eV": 2.45}, {"transition": "(-1/-2)", "above_valence_band_eV": {"HSE06": 2.03, "r2SCAN": 1.06}, "below_conduction_band_in_HSE06_eV": 3.26}], "parts_alone": {"Si_Zr": {"stable_charges_in_HSE06": [1, 0, -1, -2], "charge_transition_levels": [{"transition": "(+1/0)", "above_valence_band_eV": {"HSE06": 0.79, "PBE0": 1.18, "r2SCAN": 0.15, "r2SCAN_in_the_large_cell": 0.14}, "below_conduction_band_in_HSE06_eV": 4.5}, {"transition": "(0/-1)", "above_valence_band_eV": {"HSE06": 4.77, "PBE0": 5.15, "r2SCAN": 3.94, "r2SCAN_in_the_large_cell": 3.98}, "below_conduction_band_in_HSE06_eV": 0.51}, {"transition": "(-1/-2)", "above_valence_band_eV": {"HSE06": 4.86, "PBE0": 5.26, "r2SCAN": 4.2, "r2SCAN_in_the_large_cell": 4.2}, "below_conduction_band_in_HSE06_eV": 0.42}]}, "O_i": {"stable_charges_in_HSE06": [2, 0, -2], "charge_transition_levels": [{"transition": "(+2/0)", "above_valence_band_eV": {"HSE06": 1.0, "PBE0": 1.39, "r2SCAN": 0.23, "r2SCAN_in_the_large_cell": 0.24}, "below_conduction_band_in_HSE06_eV": 4.28}, {"transition": "(0/-2)", "above_valence_band_eV": {"HSE06": 2.51, "PBE0": 2.9, "r2SCAN": 1.66, "r2SCAN_in_the_large_cell": 1.66}, "below_conduction_band_in_HSE06_eV": 2.77}], "levels_of_metastable_charges_between": [{"transition": "(+2/+1)", "above_valence_band_eV": {"HSE06": 1.03, "PBE0": 1.42, "r2SCAN": 0.15, "r2SCAN_in_the_large_cell": 0.15}, "below_conduction_band_in_HSE06_eV": 4.26}, {"transition": "(+1/0)", "above_valence_band_eV": {"HSE06": 0.98, "PBE0": 1.35, "r2SCAN": 0.32, "r2SCAN_in_the_large_cell": 0.33}, "below_conduction_band_in_HSE06_eV": 4.31}, {"transition": "(0/-1)", "above_valence_band_eV": {"HSE06": 2.96, "PBE0": 3.34, "r2SCAN": 2.01, "r2SCAN_in_the_large_cell": 2.02}, "below_conduction_band_in_HSE06_eV": 2.33}, {"transition": "(-1/-2)", "above_valence_band_eV": {"HSE06": 2.07, "PBE0": 2.45, "r2SCAN": 1.32, "r2SCAN_in_the_large_cell": 1.31}, "below_conduction_band_in_HSE06_eV": 3.22}]}}, "states": [{"method": "HSE06", "charge": 2, "stable_for_fermi_levels_eV": [0.0, 1.06], "net_spin_μB": 0, "structure": "One Si lies 0.70 Å from a 7-fold site of Zr, with 5 O at 1.64 to 1.91 Å. One O lies between the sites, with 1 O at 1.41 Å and 1 Si at 1.68 Å. Those two atoms are 1.68 Å apart. Of the host's other atoms, these have drawn together: O–O from 2.55 to 1.46 Å.", "energy_eV": {"HSE06": 2988.18}, "of_which_Kumagai_Oba_correction_eV": 0.111, "nearest_atoms": ["Si -0.24 0.77 0.22", "O 0.24 -0.77 -0.22", "O 1.50 -1.00 0.37", "O 0.85 1.81 -0.45", "O -1.68 1.21 1.01", "O 0.49 0.82 1.82", "O -1.22 1.07 -1.39", "O -1.65 -1.61 -1.51", "O -1.61 -1.70 1.53", "O 1.88 -1.91 -2.19", "O 0.89 -3.60 -0.55"], "next_state_found": {"method": "HSE06", "higher_by_eV": {"HSE06": 0.25}, "net_spin_μB": 0, "structure": "One O lies between the sites, with 1 O at 1.44 Å and 3 Zr at 2.21 to 2.88 Å. One O lies between the sites, with 1 O at 1.44 Å and 3 Zr at 2.18 to 2.44 Å. One Si lies 0.67 Å from a 7-fold site of Zr, with 4 O at 1.62 to 1.70 Å. A 3-fold site of O is empty, 1.62 Å from the O, 1.45 Å from the O and 2.28 Å from the Si."}}, {"method": "HSE06", "charge": 1, "stable_for_fermi_levels_eV": [1.06, 1.34], "net_spin_μB": 1, "structure": "One Si lies 0.65 Å from a 7-fold site of Zr, with 6 O at 1.73 to 1.87 Å. One O lies 0.95 Å from a 3-fold site of O, with 1 O at 1.30 Å, 1 Si at 1.85 Å and 1 Zr at 2.71 Å. Those two atoms are 1.85 Å apart. Its largest moments, in μB, are 0.52 on O and 0.36 on O.", "energy_eV": {"HSE06": 2989.24}, "of_which_Kumagai_Oba_correction_eV": -0.002, "nearest_atoms": ["O -0.50 -0.53 0.56", "Si 0.50 0.53 -0.56", "O -0.57 -1.78 0.21", "O 1.46 1.67 -1.45", "O -1.05 1.40 -0.57", "O -0.23 -0.34 -1.97", "O 1.15 1.31 0.95", "O 1.81 -0.76 -0.89", "O 1.61 -1.22 1.79", "Zr 0.02 -2.18 2.65", "O -1.23 -0.67 3.26", "Zr -2.64 -2.64 0.30"], "next_state_found": {"method": "HSE06", "higher_by_eV": {"HSE06": 0.14}, "net_spin_μB": 1, "structure": "One Si lies 0.76 Å from a 7-fold site of Zr, with 5 O at 1.67 to 1.85 Å. One O lies 0.98 Å from a 3-fold site of O, with 1 O at 1.30 Å, 1 Si at 1.85 Å and 1 Zr at 2.70 Å. Those two atoms are 1.85 Å apart. Its largest moments, in μB, are 0.52 on O and 0.38 on O."}}, {"method": "HSE06", "charge": 0, "stable_for_fermi_levels_eV": [1.34, 2.43], "net_spin_μB": 0, "structure": "One O lies between the sites, with 1 O at 1.42 Å, 1 Si at 1.75 Å and 1 Zr at 2.45 Å. One Si lies 0.70 Å from a 7-fold site of Zr, with 5 O at 1.66 to 1.80 Å. Those two atoms are 1.75 Å apart.", "energy_eV": {"HSE06": 2990.577}, "of_which_Kumagai_Oba_correction_eV": 0, "nearest_atoms": ["O -0.35 0.57 0.56", "Si 0.35 -0.57 -0.56", "O -0.39 1.94 0.18", "O -1.05 -1.44 -0.75", "O 1.53 -1.46 -1.50", "O -0.09 0.46 -1.95", "O 1.13 -1.34 0.87", "Zr 0.15 2.20 2.32", "O 1.88 1.31 1.57", "O -1.13 0.79 3.13", "O 2.26 1.21 -1.32", "Zr -2.43 2.71 0.13"], "next_state_found": {"method": "HSE06", "higher_by_eV": {"HSE06": 0.07}, "net_spin_μB": 0, "structure": "One Si lies 0.54 Å from a 7-fold site of Zr, with 6 O at 1.77 to 1.96 Å. One O lies 0.95 Å from a 3-fold site of O, with 1 O at 1.42 Å, 1 Si at 1.77 Å and 1 Zr at 2.45 Å. Those two atoms are 1.77 Å apart."}}, {"method": "HSE06", "charge": -1, "stable_for_fermi_levels_eV": null, "net_spin_μB": 1, "structure": "One O lies between the sites, with 1 Si at 1.63 Å, 4 O at 1.99 to 2.57 Å and 1 Zr at 2.26 Å. One Si lies 0.76 Å from a 7-fold site of Zr, with 4 O at 1.63 to 1.65 Å. Those two atoms are 1.63 Å apart. Its largest moments, in μB, are 0.47 on O and 0.47 on O.", "energy_eV": {"HSE06": 2993.409}, "of_which_Kumagai_Oba_correction_eV": 0.148}, {"method": "HSE06", "charge": -2, "stable_for_fermi_levels_eV": [2.43, 5.29], "net_spin_μB": 0, "structure": "One O lies between the sites, with 3 Zr at 2.03 to 2.34 Å and 3 O at 2.42 to 2.54 Å. One Si lies 0.65 Å from a 7-fold site of Zr, with 4 O at 1.63 to 1.67 Å. One O lies between the sites, with 4 Zr at 2.20 to 2.26 Å and 6 O at 2.43 to 2.72 Å. A 3-fold site of O is empty, 1.26 Å from the O, 5.05 Å from the Si and 1.21 Å from the O.", "energy_eV": {"HSE06": 2995.44}, "of_which_Kumagai_Oba_correction_eV": 0.408, "nearest_atoms": ["O 0.45 0.95 -2.23", "Si -0.20 -1.15 3.65", "O -0.34 -0.28 -0.29", "O -1.41 -2.13 3.17", "O -0.82 0.20 4.37", "O -0.08 -0.48 2.12", "O 0.86 -2.09 4.54", "Zr -1.34 1.41 -1.41", "Zr 1.12 -0.99 -1.85", "Zr 0.92 1.02 0.95", "Zr -1.79 -1.30 1.08", "Zr 1.55 1.09 -4.30", "O 0.63 -0.70 -3.99", "O 2.33 0.04 -0.23", "O -0.82 2.15 0.52", "O -2.83 0.04 -0.20", "O -0.57 3.26 -2.01", "O 2.87 0.04 -2.81", "O 2.38 2.66 -3.02", "O -0.50 -2.20 -2.21", "O 1.67 0.26 5.27", "O -0.86 -2.97 0.50", "O -0.08 2.24 -4.72", "O 1.67 -2.71 2.07", "O -2.27 0.02 -2.81", "O 1.93 2.69 -0.37"], "next_state_found": {"method": "HSE06", "higher_by_eV": {"HSE06": 0.15}, "net_spin_μB": 0, "structure": "One O lies between the sites, with 3 Zr at 2.06 to 2.16 Å and 4 O at 2.41 to 2.56 Å. One Si lies on a 7-fold site of Zr, with 4 O at 1.66 to 1.70 Å. One O lies between the sites, with 3 Zr at 2.01 to 2.27 Å and 4 O at 2.39 to 2.59 Å. A 3-fold site of O is empty, 1.30 Å from the O, 2.35 Å from the Si and 1.32 Å from the O."}}, {"method": "HSE06", "charge": -3, "stable_for_fermi_levels_eV": null, "net_spin_μB": 1, "structure": "One O lies between the sites, with 4 Zr at 2.07 to 2.84 Å and 5 O at 2.31 to 2.67 Å. One Si lies 0.81 Å from a 7-fold site of Zr, with 4 O at 1.60 to 1.65 Å and 1 Zr at 2.87 Å. One O lies between the sites, with 1 Si at 1.60 Å, 3 Zr at 2.28 to 2.76 Å and 6 O at 2.31 to 2.94 Å. A 4-fold site of O is empty, 1.30 Å from the O, 2.44 Å from the Si and 1.02 Å from the O. Its largest moments, in μB, are 0.36 on Zr and 0.30 on Zr.", "energy_eV": {"HSE06": 3000.824}, "of_which_Kumagai_Oba_correction_eV": 0.892}, {"method": "HSE06", "charge": -4, "stable_for_fermi_levels_eV": null, "net_spin_μB": 0, "structure": "One O lies between the sites, with 4 Zr at 2.06 to 2.84 Å and 5 O at 2.33 to 2.67 Å. One Si lies 0.82 Å from a 7-fold site of Zr, with 4 O at 1.60 to 1.65 Å and 1 Zr at 2.86 Å. One O lies between the sites, with 1 Si at 1.60 Å, 3 Zr at 2.26 to 2.80 Å and 5 O at 2.33 to 2.60 Å. A 4-fold site of O is empty, 1.31 Å from the O, 2.43 Å from the Si and 1.03 Å from the O.", "energy_eV": {"HSE06": 3006.484}, "of_which_Kumagai_Oba_correction_eV": 1.472}], "search": {"charges_tried": [-6, -5, -4, -3, -2, -1, 0, 1, 2, 3, 4], "r2SCAN_relaxations_in_the_small_cell": 749, "r2SCAN_relaxations_in_the_main_cell": 87, "HSE06_relaxations": 49}, "host_crystal": {"lattice": "relaxed in r²SCAN", "primitive_cell_Å": ["5.1540 0.0000 -0.0098", "0.0000 5.2256 0.0000", "-0.8618 0.0000 5.2606"], "atoms_Å": ["Zr 0.9036 0.2201 1.5249", "Zr 3.3885 5.0055 3.7259", "Zr 3.8195 2.8328 1.0956", "Zr 0.4727 2.3927 4.1552", "O -0.1904 3.8812 2.7459", "O 4.4826 1.3444 2.5049", "O 4.0516 1.2684 5.1352", "O 0.2405 3.9572 0.1156", "O 1.6574 0.8734 3.4432", "O 2.6348 4.3522 1.8076", "O 2.2039 3.4861 4.4379", "O 2.0883 1.7394 0.8129"], "static_permittivity_in_r2SCAN_xx_yy_zz": [22.5, 21.0, 16.8], "supercells": {"small": {"atoms": 72, "nearest_image_Å": 9.6}, "main": {"atoms": 144, "nearest_image_Å": 12.5, "matrix": [[-1, -2, -1], [1, -2, 1], [-2, 1, 1]], "k_point": [0.23, -0.23, 0.208]}, "large": {"atoms": 288, "nearest_image_Å": 16}}}, "notes_on_the_results": {"notes_with_values_in_HSE06_unless_they_name_another_method": ["The perfect crystal may itself gain by joining two O atoms where the Fermi level is near the valence band, so values there may be those of a metastable host.", "Si_Zr–O_i(+2) has more bonds between the host's anions than at -2, so its further holes may be held by the rearranged host as much as by the defect.", "Si_Zr–O_i(+3) has a state in which atoms of the host have joined or left their sites to take the further holes, which isn't counted. It would lie under the less positive charges for a Fermi level below 1.08 eV.", "Si_Zr–O_i(+4) has a state in which atoms of the host have joined or left their sites to take the further holes, which isn't counted. It would lie under the less positive charges for a Fermi level below 0.79 eV.", "Si_Zr(-2) has more electrons than such parts usually hold, near the conduction band, so some may be the host's own.", "In HSE06 the host traps a hole by itself, 0.21 eV from the band's edge, so a further one that a defect holds no more than 0.05 eV deeper isn't counted."]}, "run_times": ["search of many r²SCAN relaxations, four at a time, in the small cell, 15 runs (72 to 73 atoms): 778 to 2,701 s each on 16 vCPUs (AMD EPYC, Intel Xeon).", "r²SCAN relaxation, in the main cell, 88 runs: 39 to 484 s each on 8 vCPUs (AMD EPYC, Intel Xeon).", "HSE06 band edges, in the primitive cell (12 atoms): 15 s on 32 vCPUs (AMD EPYC).", "r²SCAN band edges, in the primitive cell, 2 runs (12 atoms): 4 to 33 s each on 32 vCPUs (AMD EPYC).", "HSE06 relaxation, in the main cell, 50 runs: 6 to 26 s each on one H100.", "r²SCAN relaxation, in the large cell, 6 runs: 4 to 10 s each on one H100.", "PBE0 relaxation, in the main cell, 6 runs: 5 to 10 s each on one H100.", "PBE0 band edges, in the primitive cell (12 atoms): 13 s on 32 vCPUs (AMD EPYC).", "HSE06 band edges, in the primitive cell (12 atoms): 33 s on 16 vCPUs (Intel Xeon).", "PBE0 band edges, in the primitive cell (12 atoms): 25 s on 16 vCPUs (Intel Xeon)."]}